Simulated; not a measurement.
{"formula": "Ca3Ni6PtC2", "space_group": "R-3m", "property": "band gap", "method": {"name": "HSE06, without phonons or spin–orbit coupling", "program": "dft", "known_error": "In our tests HSE06 closed several narrow gaps, of up to 0.3 eV, and an optical one of 0.75 eV. A zero can also be false where the real crystal has a lower symmetry."}, "values": {"band_gap_eV": 0.0, "band_gap_with_spin_orbit_eV": null}, "structure": {"cell": {"a": 5.141, "c": 21.063}, "sites": [["Ca", "3a", 0, 0, 0], ["Ca", "6c", 0, 0, 0.146], ["Ni", "18h", 0.1642, 0.8358, 0.3928], ["Pt", "3b", 0, 0, 0.5], ["C", "6c", 0, 0, 0.3306]], "relaxed_in": "r²SCAN", "starting_structure": "a guess, made by putting other elements into another crystal's structure, and relaxing or resizing it with learned potentials"}, "ground_state": {"method": "r²SCAN", "program": "dft", "energy_above_hull_meV_per_atom": 0, "band_gap_eV": 0.0, "band_gap_with_spin_orbit_eV": 0.0, "magnetic_order": "none"}, "notes_on_the_results": {"notes": ["HSE06 with spin–orbit coupling wasn't run, since so plain a metal would have no gap with it either."]}, "run_times": {"this_property": ["HSE06 single point with band energies (12 atoms, 108 k-points, bands at 6 k-points): 41 s on 16 vCPUs (AMD EPYC)."]}}